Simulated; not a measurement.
{"formula": "Tb10Mn13C18", "space_group": "I-43m", "property": "electric field gradients and quadrupole couplings", "method": {"name": "r²SCAN", "program": "our DFT code", "known_error": "In our tests on 74 crystals, none a known magnet or with a U, 83 quadrupole couplings lay typically 10% from the measured ones, but small ones can be far off, and in four salts with nearly degenerate d orbitals Fe's Mössbauer splittings were mostly 1.6 to 3 times too large."}, "notes": ["The gradients are for atoms at rest. Vzz is the tensor's principal value of largest size. A coupling is the size of eQVzz/h, for the isotope's tabulated quadrupole moment Q (Stone, IAEA, INDC(NDS)-0833, 2021). A site's number counts its element's sites in the structure's order.", "In our tests on five metals of lanthanides with 4f in the core, each relaxed in both codes, our DFT code's and VASP's gradients at atoms other than the lanthanide and Pt differed by up to a quarter, and small ones and their asymmetries by more.", "Any hyperfine field from the 4f moments of Tb is left out.", "The remaining notes are on the crystal's structure and ground state.", "Tb is calculated as trivalent, with its 4f electrons held in the core, so their moment and levels are left out. Its PAW file is pslibrary's, regenerated with an added f projector that was set by agreement with VASP.", "r²SCAN can give a metal moments that are too large, or that the real one lacks, and can choose the wrong order."], "caution": "Some of these results are doubtful; see the notes after them.", "structure": {"cell": {"a": 10.191}, "sites": [["Tb", "8c", 0.205, 0.205, 0.205], ["Tb", "12d", 0.25, 0.5, 0], ["Mn", "2a", 0, 0, 0], ["Mn", "24g", 0.0781, 0.0781, 0.7377], ["C", "12e", 0.4318, 0, 0], ["C", "24g", 0.2433, 0.2433, 0.4612]], "relaxed_in": "r²SCAN", "starting_structure": "a calculated one from the Materials Project"}, "values": {"sites": {"Tb1": {"Vzz_1e21_V_per_m2": null}, "Tb2": {"Vzz_1e21_V_per_m2": null}, "Mn1": {"Vzz_1e21_V_per_m2": -0.57, "asymmetry": 0.0, "Vzz_axis": "along ⟨111⟩", "isotope": "55Mn", "quadrupole_coupling_size_MHz": 4.56, "highest_NQR_line_MHz": 1.37}, "Mn2": {"Vzz_1e21_V_per_m2": 4.94, "asymmetry": 0.71, "isotope": "55Mn", "quadrupole_coupling_size_MHz": 39.4, "highest_NQR_line_MHz": 10.9}, "C1": {"Vzz_1e21_V_per_m2": -2.04, "asymmetry": 0.83}, "C2": {"Vzz_1e21_V_per_m2": 1.32, "asymmetry": 0.19}}}, "ground_state": {"method": "r²SCAN", "program": "our DFT code", "energy_above_hull_meV_per_atom": 0, "magnetic_order_without_4f_moments": "ferrimagnetic", "kind_of_order_is_decided_in_this_method": false}, "notes_on_the_results": {"notes": ["In 10²¹ V/m², Vzz comes out as −2.92 (asymmetry 0.39) at Tb1 and +10.2 (asymmetry 0.06) at Tb2. That isn't given as a value, since the 4f electrons are frozen as a round shell, which leaves out their own gradient.", "By Löwdin's projections, Mn1's d orbitals hold 5.42 electrons, and dxy + dx²−y² − (dxz + dyz)/2 − dz² is −0.02, with z along the axis of Vzz; Mn2's d orbitals hold 5.75 electrons, and dxy + dx²−y² − (dxz + dyz)/2 − dz² is −0.02, with z along the axis of Vzz. These counts move charge from anions to cations, so they compare only between sites with like neighbours, and to about 0.03 electron. A positive imbalance makes Vzz more positive, but uneven p orbitals, which aren't counted, often outweigh it.", "The structure's symmetry would allow no gradient at Mn1, but the magnetic order, or a distortion too slight to be shown, breaks that symmetry.", "At C1 and C2, a coarser mesh of k-points may change the gradient by up to a quarter, or by 0.04 × 10²¹ V/m² where it is small.", "The gradients are those of the magnetic state, whose order, uneven filling of the orbitals or slight distortion can give a site a gradient or an asymmetry that the structure's symmetry forbids. Where it makes a site's atoms differ, the largest is given. Vzz runs from −4.92 to +4.94 at Mn2, from −2.92 to −2.19 at Tb1, from +8.7 to +10.2 at Tb2, from −2.04 to −1.84 at C1 and from +0.99 to +1.32 at C2. An NQR line leaves out the hyperfine field of that order, which would split it.", "Where the asymmetry is near 1, Vzz's sign and axis say little.", "The remaining notes are on the crystal's structure and ground state.", "The magnetic order is undecided, since most of the net moment is that of Mn spins, alone or in chains or layers, on which the other spins' couplings largely cancel, and no order was obtained that differs only in that these alternate.", "In its magnetic order, a distortion shifts atoms by up to 0.06 Å, which is averaged out in the structure that is given."]}, "run_times": {"this_property": ["Our DFT code, r²SCAN single point with electric field gradients, 2 runs (41 atoms, spin-polarised): 3.2 min (5×5×5 k-mesh) and 4.4 min (6×6×6 k-mesh) on 16 vCPUs (AMD EPYC).", "Our DFT code, r²SCAN single point (41 atoms, 6×6×6 k-mesh, spin-polarised): 6.1 min on 16 vCPUs (AMD EPYC).", "Together these used 3.6 vCPU-hours."]}}